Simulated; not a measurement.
{"formula": "Sc8CAs3Se4", "space_group": "R-3m", "property": "optical response and colour of a metal", "method": {"name": "r²SCAN", "program": "dft", "known_error": "In our tests on 21 metals, its reflectance near 633 nm missed the measured one by 4 percentage points in the median, but by 19 to 28 in copper, TiN and AuAl₂, and in an earlier test by 38 in VN."}, "notes": ["The spectrum is that of independent particles, without local fields or spin–orbit coupling. The free electrons' damping isn't calculated, but taken as 0.1 eV. The transitions between bands are smeared by 0.1 eV, and their lifetimes, which would smooth peaks and dips, are left out.", "A reflectance is a flat surface's at normal incidence, and the colour is that of its mirror reflection in daylight. They and ε are means over polarisations. The film is free-standing and has that mean ε, and the sunlight is AM1.5G. The sphere is far smaller than the wavelength, and a value for a range is a mean over photon energy. The dip is the lowest clear local minimum from 390 to 750 nm, and its place is only rough.", "The lowest plasmon is taken as the first energy at which ε₁ rises through zero with an ε₂ under 2, or under 5 if that zero is sharp. The strongest peak of energy loss can lie far higher. Over 8 eV ε₁ often grazes zero, so the plasmon can be many eV wide, and another zero could have counted. Its energy hasn't been tested against measurement."], "values": {"unscreened_plasma_energy_of_free_electrons_eV": 3.7, "least_unscreened_plasma_energy_over_polarisations_eV": 3.37, "polarisation_of_plasmon_and_onset": "across c", "lowest_plasmon_eV": 18.1, "interband_onset_eV": null, "reflectance_percent": {"450 nm": 34, "550 nm": 34, "633 nm": 32, "650 nm": 32}, "permittivity_at_633_nm": {"ε1": 9.0, "ε2": 7.2}, "dip_in_reflectance": {"wavelength_nm": 410, "reflectance_percent": 31}, "interband_ε2": {"0.5 eV": 4.8, "0.75 eV": 4.7, "1 eV": 3.8, "1.25 eV": 3.1, "1.5 eV": 2.6, "2 eV": 7.2, "3 eV": 7.5, "5 eV": 9.6}, "colour_CIELAB": {"L*": 65, "a*": -3, "b*": 0, "C*": 3}, "sunlight_absorbed_by_an_opaque_piece_percent": 63, "daylight_through_a_10_nm_film_percent": 43, "width_of_hyperbolic_range_eV": 0.0, "absorption_of_a_small_sphere_in_water_um2_per_um3": {"400 to 700 nm": 12, "700 to 1350 nm": 11}, "mean_interband_ε2_from_800_to_2500_nm": 3.7}, "structure": {"cell": {"a": 7.584, "c": 18.797}, "sites": [["Sc", "6c", 0, 0, 0.2543], ["Sc", "18h", 0.1519, 0.8481, 0.0727], ["C", "3a", 0, 0, 0], ["As", "9e", 0.5, 0, 0], ["Se", "3b", 0, 0, 0.5], ["Se", "9d", 0.5, 0, 0.5]], "relaxed_in": "r²SCAN", "starting_structure": "a calculated one from the Alexandria database"}, "ground_state": {"method": "r²SCAN", "program": "dft", "energy_above_hull_meV_per_atom": 31, "magnetic_order": "none"}, "notes_on_the_results": {"notes": ["The free electrons' plasma energy is 3.70 eV (3.9 across c and 3.4 along c). The plasmon is given for light polarised across c, where the crystal conducts best. That polarisation's ε₁ first rises through zero at 1.22 eV, but with an ε₂ of 3.5 that is too damped to count as a plasmon. With such a loss a zero counts only if its width is under a fifth of its energy, and this one's width is 0.35 eV. The lowest zero that is sharp, or has little loss, is the plasmon at 18.10 eV.", "Up to 8 eV, the mean ε₂ of the transitions between bands has local peaks of 9.8 at 2.5 eV and 9.9 at 4.0 eV. For light polarised across c, the ε₂ of the transitions between bands is already over 1 at 0.3 eV, the lowest energy that is looked at, so no onset is given. A clear window, in which it stays under 1 just above the plasmon, is looked for only where the plasmon lies under 5 eV.", "At 633 nm, depending on the polarisation, it reflects 31% across c and 35% along c, a contrast of 3 points by the unrounded values.", "Between 0.5 and 5 eV, a small sphere of it in water absorbs with its most prominent peak at 1.10 eV, where its cross-section for each volume is 22 μm² per μm³ and ε is −2.8 + 4.1i for the polarisation that absorbs most. By 5 eV that cross-section has risen further, to 44. The sphere's plasmon needs ε₁ near −3.5 and a small ε₂.", "From 5.44 eV to 6.59 eV, ε₁ is negative for one polarisation and positive for another, and that is the widest of several such stretches. But to count as hyperbolic it has to be larger in size than ε₂ in both, and no such range is 0.05 eV wide. Within that stretch it comes nearest at 6.04 eV, where ε is −0.70 + 6.7i across c and 0.86 + 6.6i along c."]}, "run_times": {"this_property": ["r²SCAN single point with independent-particle optics (16 atoms, 6×6×6 k-mesh, 232 bands, k·p interpolation between the k-points): 2.4 min on 4 vCPUs (AMD EPYC)."]}}